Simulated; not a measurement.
{"formula": "C15H9NO6", "space_group": "P-1", "property": "band gap", "method": {"name": "HSE06, without phonons or spin–orbit coupling, but for the values that name the coupling", "program": "dft", "known_error": ""}, "notes": ["Coordinates of k are in the reciprocal axes of the conventional cell."], "values": {"band_gap_eV": 2.57, "gap_type": "direct", "valence_top_at": "zone-boundary point k = (0.5, 0.5, 0.5)", "conduction_bottom_at": "zone-boundary point k = (0.5, 0.5, 0.5)", "least_direct_gap_eV": 2.57, "band_gap_with_spin_orbit_eV": 2.57}, "structure": {"cell": {"a": 7.742, "b": 7.99, "c": 11.011, "alpha": 88.02, "beta": 67.29, "gamma": 70.08}, "sites": [["C", "2i", 0.1018, 0.012, 0.1677], ["C", "2i", 0.1155, 0.1487, 0.0886], ["C", "2i", 0.2074, 0.6481, 0.2608], ["C", "2i", 0.2242, 0.7914, 0.3111], ["C", "2i", 0.2327, 0.4815, 0.4348], ["C", "2i", 0.2328, 0.9431, 0.2322], ["C", "2i", 0.2459, 0.3176, 0.4835], ["C", "2i", 0.2393, 0.6247, 0.5005], ["C", "2i", 0.2369, 0.7896, 0.4402], ["C", "2i", 0.2554, 0.5977, 0.6232], ["C", "2i", 0.2635, 0.2951, 0.6044], ["C", "2i", 0.2607, 0.2246, 0.0702], ["C", "2i", 0.2656, 0.4374, 0.6753], ["C", "2i", 0.3786, 0.0156, 0.2143], ["C", "2i", 0.393, 0.1539, 0.1343], ["H", "2i", -0.0156, 0.9589, 0.1824], ["H", "2i", 0.0106, 0.2036, 0.0423], ["H", "2i", 0.1924, 0.6416, 0.1676], ["H", "2i", 0.2381, 0.211, 0.4302], ["H", "2i", 0.2625, 0.7058, 0.6753], ["H", "2i", 0.2764, 0.4173, 0.7705], ["H", "2i", 0.2717, 0.0515, 0.601], ["H", "2i", 0.3781, 0.3923, 0.9909], ["H", "2i", 0.4856, 0.9655, 0.2595], ["O", "2i", 0.2108, 0.4967, 0.3171], ["O", "2i", 0.2443, 0.9206, 0.493], ["O", "2i", 0.2644, 0.359, 0.9955], ["O", "2i", 0.2757, 0.1407, 0.6586], ["O", "2i", 0.3457, 0.835, 0.8201], ["O", "2i", 0.436, 0.6552, 0.9535], ["N", "2i", 0.4544, 0.7766, 0.8795]], "relaxed_in": "r²SCAN+rVV10", "starting_structure": "a measured one from the Crystallography Open Database"}, "ground_state": {"method": "r²SCAN+rVV10", "program": "dft", "energy_above_hull_meV_per_atom": 340, "band_gap_eV": 1.84, "magnetic_order": "none"}, "notes_on_the_results": {"notes": ["The conduction bands are as low at a point near k = (0.16, 0.4, 0.3), to within 0.01 eV.", "Spin–orbit coupling doesn't change the gap in r²SCAN on this structure, and so is taken not to change HSE06's.", "The remaining notes are on the crystal's structure and ground state.", "Its volume ends 6% smaller than in the measured structure from which it began. The calculation leaves out thermal and zero-point expansion."]}, "run_times": {"this_property": ["HSE06 single point with band energies (62 atoms, 18 k-points, bands at 8 k-points): 23 s on 32 vCPUs (AMD EPYC).", "r²SCAN single point, 2 runs (62 atoms): 15 s (18 k-points) and 39 s (75 k-points) on 16 vCPUs (Intel Xeon).", "r²SCAN single point with band energies, 2 runs (62 atoms, 18 k-points): 22 s (bands at 31 k-points) and 62 s (bands at 90 k-points) on 16 vCPUs (Intel Xeon).", "r²SCAN+SOC single point with band energies (62 atoms, 18 k-points, with a search for the band edges over many further k-points): 53 s on 16 vCPUs (Intel Xeon).", "Together these used 63 vCPU-minutes.", "Of these, the runs added for a study of the band edges with spin–orbit coupling (methods run: r²SCAN, r²SCAN+SOC) used 51 vCPU-minutes.", "A calculation may also rest on runs that weren't added for it."]}}